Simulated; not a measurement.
{"formula": "MgIrPtB", "space_group": "Amm2", "property": "optical response and colour of a metal", "method": {"name": "r²SCAN", "program": "dft", "known_error": "In our tests on 21 metals, its reflectance near 633 nm missed the measured one by 4 percentage points in the median, but by 19 to 28 in copper, TiN and AuAl₂, and in an earlier test by 38 in VN."}, "notes": ["The spectrum is that of independent particles, without local fields or spin–orbit coupling. The free electrons' damping isn't calculated, but taken as 0.1 eV. The transitions between bands are smeared by 0.1 eV, and their lifetimes, which would smooth peaks and dips, are left out.", "A reflectance is a flat surface's at normal incidence, and the colour is that of its mirror reflection in daylight. They and ε are means over polarisations. The film is free-standing and has that mean ε, and the sunlight is AM1.5G. The sphere is far smaller than the wavelength, and a value for a range is a mean over photon energy.", "The lowest plasmon is taken as the first energy at which ε₁ rises through zero with an ε₂ under 2, or under 5 if that zero is sharp. The strongest peak of energy loss can lie far higher. Over 8 eV ε₁ often grazes zero, so the plasmon can be many eV wide, and another zero could have counted. Its energy hasn't been tested against measurement."], "values": {"unscreened_plasma_energy_of_free_electrons_eV": 5.22, "least_unscreened_plasma_energy_over_polarisations_eV": 3.84, "polarisation_of_plasmon_and_onset": "along b", "lowest_plasmon_eV": 16.6, "interband_onset_eV": null, "reflectance_percent": {"450 nm": 44, "550 nm": 52, "633 nm": 57, "650 nm": 56}, "permittivity_at_633_nm": {"ε1": 2.3, "ε2": 21}, "interband_ε2": {"0.5 eV": 20, "0.75 eV": 14, "1 eV": 18, "1.25 eV": 18, "1.5 eV": 17, "2 eV": 20, "3 eV": 13, "5 eV": 8.4}, "colour_CIELAB": {"L*": 77, "a*": 2, "b*": 8, "C*": 8}, "sunlight_absorbed_by_an_opaque_piece_percent": 45, "daylight_through_a_10_nm_film_percent": 27, "width_of_hyperbolic_range_eV": 0.0, "absorption_of_a_small_sphere_in_water_um2_per_um3": {"400 to 700 nm": 16, "700 to 1350 nm": 6.3}, "mean_interband_ε2_from_800_to_2500_nm": 17}, "structure": {"cell": {"a": 2.831, "b": 2.843, "c": 13.071}, "sites": [["Mg", "2a", 0, 0, 0], ["Ir", "2b", 0.5, 0, 0.3438], ["Pt", "2b", 0.5, 0, 0.6477], ["B", "2a", 0, 0, 0.7783]], "relaxed_in": "r²SCAN", "starting_structure": "a calculated one from the Alexandria database"}, "ground_state": {"method": "r²SCAN", "program": "dft", "energy_above_hull_meV_per_atom": 75, "magnetic_order": "none"}, "notes_on_the_results": {"notes": ["The free electrons' plasma energy is 5.22 eV (3.8 along a, 6.3 along b and 5.2 along c). The plasmon is given for light polarised along b, where the crystal conducts best. That polarisation's ε₁ first rises through zero at 1.40 eV, but with an ε₂ of 17 that is too damped to count as a plasmon. The lowest zero that is sharp, or has little loss, is the plasmon at 16.60 eV.", "Up to 8 eV, the mean ε₂ of the transitions between bands has a local peak of 21 at 1.9 eV. For light polarised along b, the ε₂ of the transitions between bands is already over 1 at 0.3 eV, the lowest energy that is looked at, so no onset is given. A clear window, in which it stays under 1 just above the plasmon, is looked for only where the plasmon lies under 5 eV.", "At 633 nm, by axis, ε is 19 + 22i along a, −3.1 + 19i along b and −8.6 + 21i along c. Depending on the polarisation, it reflects 51% along a, 56% along b and 63% along c, a contrast of 13 points by the unrounded values.", "Between 0.5 and 5 eV, a small sphere of it in water absorbs with its most prominent peak at 1.08 eV, where its cross-section for each volume is 8.3 μm² per μm³ and ε is −1.7 + 7.5i for the polarisation that absorbs most. By 5 eV that cross-section has risen further, to 46. The sphere's plasmon needs ε₁ near −3.5 and a small ε₂.", "From 1.13 eV to 2.89 eV, ε₁ is negative for one polarisation and positive for another, and that is the widest of several such stretches. But to count as hyperbolic it has to be larger in size than ε₂ in both, and no such range is 0.05 eV wide. Within that stretch it comes nearest at 2.08 eV, where ε is 13 + 23i along a, −3.7 + 16i along b and −8.0 + 16i along c."]}, "run_times": {"this_property": ["r²SCAN single point with independent-particle optics (4 atoms, 1,200 k-points, 600-point k-mesh for the optics, 53 bands, k·p interpolation between the k-points): 37 s on 4 vCPUs (AMD EPYC)."]}}